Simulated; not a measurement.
{"formula": "ZrTi2Ge", "space_group": "Cmcm", "property": "relaxed structure and formation energy", "method": {"name": "r²SCAN", "program": "dft", "known_error": "On alloys and other crystals with few anions or none in our tests, it missed measured formation enthalpies by 0.05 eV per atom and volumes by 1.5% on average. Its competing phases and elements may have used any of our builds. Put on one zero, their energies agreed within 0.13 meV per atom in nine of ten, but about one magnetic run in fifty ended in another state."}, "notes": ["A learned potential took the relaxation's first steps, and DFT finished it. No distortion of lower symmetry was looked for, except any that an order of spins or orbitals brings, so the crystal may be unstable against one.", "The hull is built from a list of measured and predicted phases of these elements, in the same method. Most of those were relaxed by a learned potential and then loosely by DFT, which in a few left the potential's cell as it was.", "In our tests the cohesive energies of 22 transition metals missed by 0.4 eV per atom on average, and a compound carries its elements' errors in proportion.", "The states at the Fermi level are averaged over about 0.1 eV.", "The formation energy is relative to ω-Zr (lower in r²SCAN than its usual form), ω-Ti (lower in r²SCAN than its usual form) and diamond Ge."], "values": {"formation_energy_eV_per_atom": -0.528, "energy_above_hull_meV_per_atom": 95, "cohesive_energy_eV_per_atom": 5.26, "band_gap_eV": 0.0, "states_at_fermi_level_per_eV_per_atom": 0.92, "unenhanced_sommerfeld_coefficient_mJ_per_K2_per_mol_of_atoms": 2.16, "density_g_per_cm3": 5.93, "volume_Å3_per_atom": 18.17, "magnetic_order": "none", "dimensions_of_bonding": 3, "is_polar": false, "nearest_neighbours_Å": {"Ti–Ge": 2.62, "Zr–Ge": 2.81}, "neighbours": {"Zr": "3 Ge (2 at 2.81 and 1 at 2.95 Å), 10 Ti (4 at 3.04, 4 at 3.14 and 2 at 3.56 Å) and 2 Zr at 3.53 Å", "Ti": "3 Ge (2 at 2.62 and 1 at 2.69 Å), 6 Ti (3 at 2.90 to 2.98 and 3 at 3.36 to 3.53 Å) and 5 Zr (2 at 3.04, 2 at 3.14 and 1 at 3.56 Å)", "Ge": "6 Ti (4 at 2.62 and 2 at 2.69 Å) and 3 Zr (2 at 2.81 and 1 at 2.95 Å)"}, "shortest_distances_of_other_pairs_Å": {"Ge–Ge": 3.53}, "lowest_mixture_of_other_formulas": [{"formula": "ZrTiGe", "space_group": "P4/nmm", "share_of_atoms": 0.75, "formation_energy_eV_per_atom": -0.831, "structure_is_from": "our own calculations"}, {"formula": "Ti", "share_of_atoms": 0.25}], "energy_above_that_mixture_meV_per_atom": 95}, "structure": {"cell": {"a": 3.533, "b": 10.263, "c": 8.018}, "sites": [["Zr", "4c", 0, 0.056, 0.25], ["Ti", "8f", 0, 0.3623, 0.0406], ["Ge", "4c", 0, 0.7688, 0.25]], "relaxed_in": "r²SCAN", "before_relaxation": {"source": "a calculated one from the Alexandria database", "space_group": "Cmcm", "cell": {"a": 3.544, "b": 10.273, "c": 8.04}, "sites": [["Zr", "4c", 0, 0.0555, 0.25], ["Ti", "8f", 0, 0.3631, 0.0395], ["Ge", "4c", 0, 0.7693, 0.25]]}}, "notes_on_the_results": {"notes": ["Another structure of this formula, one from Alexandria in space group Cmcm too but with its atoms arranged differently, lies 91 meV per atom below the crystal. That structure has a formation energy of −0.619 eV per atom and 18.1 Å³ per atom, and is listed with 8 atoms in its primitive cell. On its own mesh of k-points, that structure's gap is zero in r²SCAN.", "No lower state came from starting with parallel or opposed spins."]}, "run_times": {"relaxation_and_ground_state": ["The learned potential PET-MAD, first guess at the structure, which DFT may not use (8 atoms): 19 s on 4 vCPUs (AMD EPYC).", "r²SCAN single point, 11 runs (8 atoms): from 17 s (288 k-points, light settings) to 51 s (288 k-points, spin-polarised, light settings) on 4 vCPUs (Intel Xeon), summing to 6.7 min.", "r²SCAN single point, 6 runs (spin-polarised, light settings): from 15 s (8 atoms, 288 k-points) to 46 s (16 atoms, 144 k-points) on 16 vCPUs (Intel Xeon), summing to 2.6 min.", "r²SCAN relaxation (8 atoms, 288 k-points, 6 steps): 12 s on 16 vCPUs (Intel Xeon).", "r²SCAN single point with band energies (8 atoms, 288 k-points, bands at 274 k-points): 14 s on 16 vCPUs (Intel Xeon).", "Together these used 77 vCPU-minutes."]}}